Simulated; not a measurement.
{"formula": "NiAlSi", "space_group": "Pnma", "property": "Bader charges", "method": {"name": "r²SCAN, with Bader's analysis of the density", "program": "our DFT code", "known_error": "In our tests on over 100 crystals, our DFT code's and VASP's mean charges of an element differed by 0.01 e in the median, and by about 0.3 e at most, in perchlorates, where our DFT code's match a calculation with all the electrons."}, "notes": ["A Bader charge is not an oxidation state: in a salt it's usually smaller, and in an alloy it also counts how the atoms share the space.", "Our own script averages the atoms' charges, and gives any maximum of the density on a bond between two like atoms of a non-metal or metalloid to those atoms.", "Electrons between the atoms, as in an electride, count as an atom's unless the density has a maximum there."], "values": {"mean_charges_e": {"Ni": -2.01, "Al": 1.99, "Si": 0.02}, "mean_basin_volumes_Å3": {"Ni": 19.3, "Al": 6.2, "Si": 15.8}}, "structure": {"cell": {"a": 7.802, "b": 3.871, "c": 5.466}, "sites": [["Ni", "4c", 0.1216, 0.25, 0.2337], ["Al", "4c", 0.3743, 0.25, 0.9931], ["Si", "4c", 0.3706, 0.25, 0.4912]], "relaxed_in": "r²SCAN", "starting_structure": "a calculated one from the Alexandria database"}, "ground_state": {"method": "r²SCAN", "program": "our DFT code", "energy_above_hull_meV_per_atom": 29, "magnetic_order": "none"}, "notes_on_the_results": {"notes": ["The remaining notes are on the crystal's structure and ground state.", "The crystal lies 29 meV per atom above another structure of this formula, one from Alexandria in space group F-43m."]}, "run_times": {"this_property": ["Our DFT code, r²SCAN single point with Bader charges (12 atoms, 560 k-points): 16 s on 16 vCPUs (AMD EPYC)."]}}